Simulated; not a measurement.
{"formula": "CoNiSi4", "space_group": "P4/mmm", "property": "lattice thermal conductivity", "of": {"temperature_K": 300}, "method": {"name": "the phonons' Boltzmann equation with three-phonon, four-phonon and isotope scattering but none by electrons, and wave-like tunnelling between branches, on forces from r²SCAN", "program": "The DFT code, phono3py 4.13 and FourPhonon 1.3, with our own scripts for the force constants", "known_error": "In our test on six metals, against the lattice's part in published calculations that have the electrons' scattering, three came within 15% and three were about 2 to 4 times too high, and four carbides and nitrides that we checked for their high values were 4 to 9 times too high."}, "notes": ["The conductivity is the ordered model's. Scattering by disorder is left out, so the disordered alloy's may be several times lower, above all where it mixes unlike masses.", "The conductivity is a mean over directions, for the perfect lattice as it is at 0 K, whether or not that survives to this temperature.", "The force constants were fitted to the forces in 108 randomly displaced supercells, without the long-range forces of Born charges, which need a gap.", "In r²SCAN the crystal has no gap, or one of under 0.1 eV. Heat that electrons carry, which is most of a good metal's, is left out, and so is their scattering of phonons. In our test, InAs, InSb and black phosphorus, whose calculated gaps are under 0.1 eV, came within 13% of their measured conductivities. Cu, TiC and θ-TaN came within 15% of the lattice's part in published calculations that have that scattering, but W was 4 times as high. Al was about 2 to 3.5 times as high as published even without it. TiN, HfN, TaC and NbC, which were checked for their high values, were 4 to 9 times as high as published lattice parts.", "The strongest bonds set the cubic forces' share, which says little of a loosely held atom.", "The carriers' medians are weighted by the heat that each mode carries, and that of the free path needn't be the product of the other two. These medians follow whichever modes still carry the heat, so more scattering can raise them.", "Branches are counted from the lowest at each wavevector.", "The phonons' mesh has 2,025 wavevectors, and a listed mode's share of the heat is that of all its equivalent wavevectors together. The modes nearest Γ also stand for the longer waves that the mesh misses, so their shares, and those of the lowest frequencies, depend on the mesh.", "Tunnelling between branches is in the conductivity, and is left out of the shares of the heat and of the medians. Tunnelling isn't calculated again for any figure in grains, with one isotope or without four-phonon scattering.", "The grains' walls are taken to scatter every phonon.", "The heat capacity and the diffusivity too are the vibrations' alone.", "The supercells' electrons are smeared by 0.2 eV, which weakens any anomaly that comes from the Fermi surface.", "Wavevectors q are in the reciprocal axes of the conventional cell."], "values": {"conductivity_W_per_m_K": 38, "conductivity_by_axis_W_per_m_K": {"a": 39, "b": 39, "c": 37}, "isotopically_pure_conductivity_W_per_m_K": 40, "conductivity_in_100_nm_grains_W_per_m_K": 24, "lattice_thermal_diffusivity_mm2_per_s": 14, "isochoric_heat_capacity_MJ_per_m3_K": 2.73, "heat_carriers": {"median_free_path_nm": 35, "median_speed_km_per_s": 4.1, "median_lifetime_ps": 8.4, "percent_of_heat_capacity_that_carries_half_the_heat": 5.0}, "frequency_below_which_heat_is_carried_cm-1": {"50%": 144, "90%": 297}, "percent_of_heat_by_frequency_cm-1": {"0 to 50": 10, "50 to 100": 22, "100 to 150": 22, "150 to 200": 21, "200 to 250": 10, "250 to 300": 7, "300 to 350": 6, "over 350": 3}, "percent_of_heat_by_branch": {"1": 19, "2": 22, "3": 27, "4": 10, "5": 7, "6": 3, "7 to 18": 11}, "modes_that_carry_the_most_heat": [{"branch": 3, "at": "q = (1/15, 0, 0)", "equivalent_wavevectors": 4, "frequency_cm-1": 47, "speed_km_per_s": 7.9, "lifetime_ps": 94, "percent_of_heat": 2.8}, {"branch": 3, "at": "q = (1/15, 0, 1/9)", "equivalent_wavevectors": 8, "frequency_cm-1": 74, "speed_km_per_s": 8.0, "lifetime_ps": 41, "percent_of_heat": 2.4}, {"branch": 3, "at": "q = (1/15, 1/15, 1/9)", "equivalent_wavevectors": 8, "frequency_cm-1": 85, "speed_km_per_s": 7.5, "lifetime_ps": 30, "percent_of_heat": 1.4}, {"branch": 2, "at": "q = (1/15, 0, 0)", "equivalent_wavevectors": 4, "frequency_cm-1": 28, "speed_km_per_s": 4.8, "lifetime_ps": 120, "percent_of_heat": 1.3}, {"branch": 3, "at": "q = (1/15, 1/15, 0)", "equivalent_wavevectors": 4, "frequency_cm-1": 59, "speed_km_per_s": 7.0, "lifetime_ps": 64, "percent_of_heat": 1.3}, {"branch": 2, "at": "q = (1/15, 0, 1/9)", "equivalent_wavevectors": 8, "frequency_cm-1": 39, "speed_km_per_s": 4.4, "lifetime_ps": 69, "percent_of_heat": 1.3}, {"branch": 3, "at": "q = (2/15, 1/15, 1/9)", "equivalent_wavevectors": 16, "frequency_cm-1": 115, "speed_km_per_s": 7.3, "lifetime_ps": 15, "percent_of_heat": 1.1}, {"branch": 3, "at": "q = (0, 0, 1/9)", "equivalent_wavevectors": 2, "frequency_cm-1": 50, "speed_km_per_s": 7.1, "lifetime_ps": 70, "percent_of_heat": 1.1}], "heat_capacity_weighted_anharmonic_linewidth_percent_of_frequency": 0.42, "cubic_forces_at_classical_thermal_displacements_percent_of_harmonic": 15, "four_phonon_percent_of_heat_carrying_phonons_scattering": 5, "tunnelling_percent_of_conductivity": 1}, "structure": {"cell": {"a": 3.773, "c": 5.33}, "sites": [["Co", "1a", 0, 0, 0], ["Ni", "1d", 0.5, 0.5, 0.5], ["Si", "4i", 0, 0.5, 0.2458]], "relaxed_in": "r²SCAN", "starting_structure": "an ordered model of a disordered alloy, made by putting other elements into a structure from the Materials Project or the Crystallography Open Database and relaxing it with the learned potential PET-OMat"}, "ground_state": {"method": "r²SCAN", "program": "dft", "energy_above_hull_meV_per_atom": 0, "magnetic_order": "none"}, "notes_on_the_results": {"notes": ["The conductivity would be 6% higher without four-phonon scattering, and 5% lower in the relaxation-time approximation.", "Our own correction for the longest sound waves, which phono3py's mesh samples poorly, gives 7% of the conductivity.", "A separate calculation of its harmonic spectrum, by frozen waves, found no imaginary mode at its own wavevectors."]}, "run_times": {"this_property": ["Drawing of randomly displaced supercells: 1 s on 4 vCPUs (AMD EPYC).", "r²SCAN single point, 108 runs: from 6 s (18 atoms, 80 k-points) to 30 s (30 atoms, 120 k-points) on 16 vCPUs (AMD EPYC), summing to 22 min.", "r²SCAN single point, 4 runs (18 atoms, 75 k-points): 16 to 22 s each on 4 vCPUs (AMD EPYC), summing to 75 s.", "phono3py and FourPhonon, phonon Boltzmann transport with three-phonon scattering and randomly sampled four-phonon processes, after a fit of force constants to given forces (6 atoms, 2,025 three-phonon q-points): 3.5 min on 16 vCPUs (AMD EPYC).", "Together these used 6.9 vCPU-hours."]}}